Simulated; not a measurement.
{"series": "Binding of L, with a charge of −1, to give Ni(II) with 4 × L, at a net charge of −2", "what_changes": "the ligand L", "about": "These values are gathered from the members' own records, and the series may have further members that aren't given here. A pair of members is compared in the methods that have both. The methods disagree on it if two put it in opposite orders, each by more than any stated margin, and it's otherwise too close to tell if one is within that margin. Signs are counted likewise. A percentage is null where the mean size is within the margin. Agreement between methods doesn't show that they're right.", "quantities": [{"quantity": "log₁₀ K of binding, with 12 outer waters", "methods_and_checks": ["Single points in def2-TZVPD and SMD water, with any CCSD(T) in a local approximation (DLPNO) and near its basis limit, on B3LYP-D4's structures and vibrations of the lowest forms that a learned potential proposed, at 25 °C. Any CCSD(T) has ωB97M-V's outer waters. All methods share their arrangements, which scatter by about 6 kJ/mol a solute, so small differences between members may be chance. Against 553 binding constants that were measured, or follow from measured constants, ωB97M-V's values with 12 outer waters were 2.5 powers of ten off on average (50% of their mean size), with a mean error of +1.8. The other methods' average misses were: PBE0-D3(BJ) 3.3, r²SCAN-D4 2.9, CCSD(T) 2.5 (on 131). Between like-charged cases that differ only in the ion or the ligand, the 2741 changes were off by 67% of their measured mean size, and 92% of the 1754 of a power of ten or more had the right sign. Within one oxidation state, the 2708 changes were off by 67% of their measured mean size, and 92% of the 1736 of a power of ten or more had the right sign. The check of ωB97M-V, whose marks were 2 powers of ten, 50% and 85%, was missed."], "members": [{"member": "chloride, as Cl⁻", "note": "[NiCl₃(H₂O)₃]⁻ + Cl⁻ ⇌ [NiCl₄(H₂O)₂]²⁻ + H₂O. Its record lists a doubt.", "ωB97M-V": -2.3, "PBE0-D3(BJ)": -3.1, "r²SCAN-D4": -3.2}, {"member": "fluoride, as F⁻", "note": "[NiF₃(H₂O)₃]⁻ + F⁻ ⇌ [NiF₄(H₂O)₂]²⁻ + H₂O. Its record lists a doubt.", "ωB97M-V": -2.7, "PBE0-D3(BJ)": -3.1, "r²SCAN-D4": -2.6}], "agreement": {"margin": 0.5, "all methods": {"on_each_member's_sign": {"agree": 2, "disagree": 0}, "on_each_pair's_order": {"agree": 0, "disagree": 0, "too_close_to_tell": 1}}, "PBE0-D3(BJ) against ωB97M-V": {"on_each_member's_sign": {"agree": 2, "disagree": 0}, "on_each_pair's_order": {"agree": 0, "disagree": 0, "too_close_to_tell": 1}, "mean_difference": -0.6, "mean_absolute_difference_as_percent_of_the_mean_size": 24.0, "mean_absolute_difference_in_changes_between_members_as_percent_of_their_mean_size": null}, "r²SCAN-D4 against ωB97M-V": {"on_each_member's_sign": {"agree": 2, "disagree": 0}, "on_each_pair's_order": {"agree": 0, "disagree": 0, "too_close_to_tell": 1}, "mean_difference": -0.4, "mean_absolute_difference_as_percent_of_the_mean_size": 20.0, "mean_absolute_difference_in_changes_between_members_as_percent_of_their_mean_size": null}}}, {"quantity": "log₁₀ K of binding, with no outer waters", "methods_and_checks": ["Single points in def2-TZVPD and SMD water, with any CCSD(T) in a local approximation (DLPNO) and near its basis limit, on B3LYP-D4's structures and vibrations of the lowest forms that a learned potential proposed, at 25 °C. Each species' form was chosen by ωB97M-V, allowing for outer waters, and so needn't be its lowest without them, or in another method. Against 553 binding constants that were measured, or follow from measured constants, ωB97M-V's values with no outer waters were 9.3 powers of ten off on average (185% of their mean size), with a mean error of +9.3. The other methods' average misses were: PBE0-D3(BJ) 10.0, r²SCAN-D4 10.1, LC-ωPBE-D3(BJ) 10.4, CCSD(T) 9.1 (on 188). Between like-charged cases that differ only in the ion or the ligand, the 2741 changes were off by 121% of their measured mean size, and 93% of the 1754 of a power of ten or more had the right sign. Within one oxidation state, the 2708 changes were off by 120% of their measured mean size, and 93% of the 1736 of a power of ten or more had the right sign. The check of ωB97M-V, whose marks were 2 powers of ten, 50% and 85%, was missed."], "members": [{"member": "chloride, as Cl⁻", "note": "[NiCl₃(H₂O)₃]⁻ + Cl⁻ ⇌ [NiCl₄(H₂O)₂]²⁻ + H₂O. Its record lists a doubt.", "ωB97M-V": -0.9, "PBE0-D3(BJ)": -0.6, "r²SCAN-D4": -0.7, "LC-ωPBE-D3(BJ)": -0.8}, {"member": "fluoride, as F⁻", "note": "[NiF₃(H₂O)₃]⁻ + F⁻ ⇌ [NiF₄(H₂O)₂]²⁻ + H₂O. Its record lists a doubt.", "ωB97M-V": 6.0, "PBE0-D3(BJ)": 6.2, "r²SCAN-D4": 6.9, "LC-ωPBE-D3(BJ)": 5.5}], "agreement": {"margin": 0.5, "all methods": {"on_each_member's_sign": {"agree": 2, "disagree": 0}, "on_each_pair's_order": {"agree": 1, "disagree": 0}}, "PBE0-D3(BJ) against ωB97M-V": {"on_each_member's_sign": {"agree": 2, "disagree": 0}, "on_each_pair's_order": {"agree": 1, "disagree": 0}, "mean_difference": 0.25, "mean_absolute_difference_as_percent_of_the_mean_size": 7.2, "mean_absolute_difference_in_changes_between_members_as_percent_of_their_mean_size": 1.4}, "r²SCAN-D4 against ωB97M-V": {"on_each_member's_sign": {"agree": 2, "disagree": 0}, "on_each_pair's_order": {"agree": 1, "disagree": 0}, "mean_difference": 0.55, "mean_absolute_difference_as_percent_of_the_mean_size": 15.9, "mean_absolute_difference_in_changes_between_members_as_percent_of_their_mean_size": 10.1}, "LC-ωPBE-D3(BJ) against ωB97M-V": {"on_each_member's_sign": {"agree": 2, "disagree": 0}, "on_each_pair's_order": {"agree": 1, "disagree": 0}, "mean_difference": -0.2, "mean_absolute_difference_as_percent_of_the_mean_size": 8.7, "mean_absolute_difference_in_changes_between_members_as_percent_of_their_mean_size": 8.7}}}, {"quantity": "the product's shortest bond from the centre to that ligand, in Å", "methods_and_checks": ["B3LYP-D4 in C-PCM water, with no outer waters. Each species' form was chosen by ωB97M-V, allowing for outer waters, and so needn't be its lowest without them, or in another method."], "members": [{"member": "chloride, as Cl⁻", "note": "In [NiCl₄(H₂O)₂]²⁻.", "B3LYP-D4": 2.407}, {"member": "fluoride, as F⁻", "note": "In [NiF₄(H₂O)₂]²⁻.", "B3LYP-D4": 1.974}]}]}